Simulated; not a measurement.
{"subject": "3C-SiC with In on 1.56% of the C sites (7.6×10²⁰ cm⁻³)", "series": ["Dopants on 1.56% of the C sites of 3C-SiC (7.6×10²⁰ cm⁻³)", "In on C in 3C-SiC"], "host": {"name": "3C-SiC", "space_group": "F-43m", "conventional_vectors_ang": {"a": [4.357, 0.0, 0.0], "b": [0.0, 0.0, 4.357], "c": [0.0, -4.357, 0.0]}, "about": "Its lattice was relaxed beforehand in our DFT code, with r²SCAN.", "conduction_edge_at": "X", "valence_edge_at": "Γ"}, "cell": {"about": "One neutral dopant in a periodic cell with the undoped lattice, so the dopants form an ordered array, all of them substitutional, with no pairs, clusters or compensating defects. It doesn't show whether so much can be dissolved, or how much of it would be active in a real sample. In particular, one neutral dopant can't form a negative DX centre by taking another's electron.", "formula": "Si64C63In", "nearest_dopants_apart_ang": 12.3, "vectors_ang": [[0.0, 8.713, 8.713], [8.713, 0.0, 8.713], [8.713, 8.713, 0.0]]}, "structure": {"method": "r²SCAN in VASP 6.6.1 (our patched build), on a k-mesh of 3×3×3, through Γ, with our own optimiser. PBEsol first relaxed 6 starts with no symmetry in a cell of 64 atoms: the dopant on its site, with its neighbours moved out or in, with a bond broken in either of two ways, and shaken. r²SCAN then relaxed the lowest few there, each with the symmetry that it nearly had, and the best once more with no symmetry and a bond stretched. The lowest, and up to three others that might be lower at this concentration, were then relaxed in this cell. A form with less symmetry is taken only if it's lower by about 0.03 eV. In r²SCAN, a dopant whose valence differs from the replaced atom's began with a moment, and unless one is given lost it, or was lower without it. A hybrid's own relaxation, which wasn't run, might trap a carrier that this leaves free.", "site": "C site, beside 4 Si", "point_group": "-43m", "keeps_the_site's_symmetry": true, "dopant's_move_ang": 0.0, "bonds_ang": ["Si 2.282", "Si 2.282", "Si 2.282", "Si 2.282"], "moment_bohr_magnetons": 1.06, "the_replaced_atom's_bonds_ang": ["Si 1.887", "Si 1.887", "Si 1.887", "Si 1.887"], "atoms_near_the_dopant_ang": ["In 0.000 0.000 0.000", "Si -1.318 1.318 1.318", "Si -1.318 -1.318 -1.318", "Si 1.318 1.318 -1.318", "Si 1.318 -1.318 1.318", "C 2.247 2.247 0.008", "C -2.247 -2.247 0.008", "C 2.247 0.008 2.247", "C -0.008 -2.247 2.247", "C -2.247 0.008 -2.247", "C -0.008 2.247 -2.247", "C 0.008 2.247 2.247", "C -2.247 -0.008 2.247", "C -2.247 2.247 -0.008", "C 0.008 -2.247 -2.247", "C 2.247 -0.008 -2.247", "C 2.247 -2.247 -0.008", "Si 1.092 3.279 1.092", "Si -3.279 -1.092 1.092", "Si 1.092 1.092 3.279", "Si -1.092 -1.092 3.279", "Si -3.279 1.092 -1.092", "Si -1.092 3.279 -1.092", "Si 1.092 -1.092 -3.279", "Si 1.092 -3.279 -1.092", "Si 3.279 -1.092 -1.092", "Si 3.279 1.092 1.092", "Si -1.092 -3.279 1.092", "Si -1.092 1.092 -3.279"]}, "lattice_strain": {"method": "r²SCAN in VASP 6.6.1 (our patched build): the doped cell's stress, less the undoped cell's and corrected for the plane waves' cutoff and the forces left on its atoms, over the host's stiffness. This is the strain that would free the cell, to first order, averaged over the dopant's orientations. It includes the free carriers' own effect. The bands below are at the undoped lattice, and the gap's further change is the undoped host's under this strain, in r²SCAN.", "known_error": "Against measured lattices, for 17 dopants in Si, Ge, diamond, GaAs, GaSb and two oxides, the median error in the strain over the dopants' density was 0.25 Å³, or 9%, with every sign right, which passed our check. In those oxides, Nb's in SrTiO₃ was 1% too large, and Sn's in In₂O₃ 37% too small. It has no layered host.", "mean_linear_strain_percent": 0.569, "linear_strain_over_the_dopants'_density_ang3": 7.52, "gap's_further_change_eV": 0.011}, "bands": {"method": "Each method is a self-consistent run in VASP 6.6.1 (our patched build) on the structure above, with a Gaussian smearing of 0.08 eV and no spin–orbit coupling. Our own script unfolds its orbitals by projecting them on the host's Bloch states. A doped cell's band edge is where most of the weight of the host's edge state has gone, so the dopant's own states may lie in the gap beyond it. Where the dopant splits degenerate states, an edge or valley is the mean of those that fold onto one k-point of the cell. Changes are from the same cell with no dopant, and an edge's own shift is against the mean potential at the cores of the host's atoms beyond the dopant's neighbours. A share on an atom is that of the weight within all the atoms' spheres. Carriers count as free where over half of their orbital (or 35%, if that gives a whole number of them) lies on the host's few states nearest the edge, or nearly all on its nearest dozen, and the edge itself holds some. Two filled orbitals that share one such state evenly count as one. The plane waves reach 430 eV, with the PAW files C_GW, In_d_GW and Si_GW. The array folds host states near the valence edge onto each other, and the dopant's self-consistent potential mixes them. The scattering potential is the root-mean-square matrix element between those that first become nearly level, about 0.14 eV from the edge and 0.62 Å⁻¹ apart, times the cell's volume. Where a second band is nearly level at the same wavevector, the mean includes the element with it too, which may be zero by symmetry. In the Born approximation the rate of scattering between them goes as its square. It isn't a mobility, and says nothing of scattering between other states. It's left out where the dopant mixes them strongly with further levels. Levels are from the doped cell's valence edge, and their ranges are over the k-points that were run. The dopant's own are the states with over a quarter of their weight on it, within the energies that were looked at.", "known_error": "Which of a dopant's carriers are bound, and its own levels, weren't checked against measurements, and one dopant in a cell can't be a mixture of charge states. Mo on 6.25% of In₂O₃'s In sites has no free electrons here in HSE06, though measured Mo-doped films have 2 to 5×10²⁰ cm⁻³. In our tests on F in ZnO and Al in Si, a cutoff of 620 eV with finer grids moved the meta-GGAs' change of gap, Fermi level and mass by at most 1%. For Al in 54 atoms of Si, a finer k-mesh moved HSE06's by 3%, 1% and under 1%. The array's shape matters. For 147 dopants in two shapes of cell, scaled to one concentration, r²SCAN's change of gap differed by a median of 0.012 eV (28% of it), and for one in ten by over 0.04 eV, or more than its own size.", "r²SCAN, a meta-GGA": {"k_mesh": "6×6×6, through Γ", "spin": "It was started with a moment, and the array's moments are all parallel. An edge's level is the two spins' mean.", "outcome": "It gives no free carriers to the host's bands. The Fermi level lies in a partly filled band of the dopant's own making.", "moment_bohr_magnetons": {"cell": 1.01, "in_the_dopant's_sphere": 0.22, "in_its_neighbours'": 0.19}, "undoped_gap_eV": 1.72, "gap_change_eV": 0.122, "conduction_edge": {"shift_eV": 0.009, "weight_kept_percent": 96, "on_the_dopant_percent": 2.5, "split_in_the_minority_spin_between": [{"shift_eV": -0.131, "weight_percent": 31}, {"shift_eV": 0.082, "weight_percent": 65}], "minority_spin_over_majority_eV": 0.009}, "valence_edge": {"shift_eV": -0.113, "weight_kept_percent": 87, "on_the_dopant_percent": 0.6, "split_in_the_majority_spin_between": [{"shift_eV": -0.117, "weight_percent": 87}, {"shift_eV": 1.521, "weight_percent": 8}], "minority_spin_over_majority_eV": 0.008}, "valence_band_at_the_level_that_one_hole_for_each_dopant_would_reach": {"slope_over_the_undoped_band's": 0.87, "at_each_pair_of_k_points": [0.87, 0.87, 0.87, 0.87], "with_only_the_seven_nearest_put_down_to_the_array": 0.88, "with_the_array's_own_slowing": 0.76, "weight_kept_percent": 81, "on_the_dopant_percent": 0.6, "mostly_in_its_shell": "p", "on_the_replaced_atom_when_undoped_percent": 1.1}, "scattering_potential_for_holes_eV_ang3": 24.0, "impurity_bands_in_the_gap": [{"spin": "majority", "mean_eV": 1.14, "range_eV": [0.98, 1.63], "filled_percent": 100, "on_the_dopant_percent": 31, "on_its_neighbours_percent": 26, "can_hold_electrons": 1}, {"spin": "minority", "mean_eV": 1.41, "range_eV": [1.27, 1.7], "filled_percent": 98, "on_the_dopant_percent": 31, "on_its_neighbours_percent": 26, "can_hold_electrons": 1}, {"spin": "majority", "mean_eV": 1.46, "range_eV": [1.3, 1.63], "filled_percent": 100, "on_the_dopant_percent": 31, "on_its_neighbours_percent": 24, "can_hold_electrons": 2}, {"spin": "minority", "mean_eV": 1.74, "range_eV": [1.58, 1.92], "filled_percent": 51, "on_the_dopant_percent": 31, "on_its_neighbours_percent": 25, "can_hold_electrons": 2}], "dopant's_own_levels": [{"shell": "p", "lies": "in the gap", "spin": "majority", "mean_eV": 1.35, "range_eV": [0.98, 1.63], "filled_percent": 100, "on_the_dopant_percent": 31}, {"shell": "p", "lies": "in the gap", "spin": "minority", "mean_eV": 1.63, "range_eV": [1.27, 1.89], "filled_percent": 67, "on_the_dopant_percent": 31}], "energies_looked_at_eV": [-1.2, 5.3]}, "TASK, a meta-GGA made for band gaps": {"k_mesh": "6×6×6, through Γ", "spin": "It was started with a moment, and the array's moments are all parallel. An edge's level is the two spins' mean.", "outcome": "It gives no free carriers to the host's bands. The Fermi level lies in a partly filled band of the dopant's own making.", "moment_bohr_magnetons": {"cell": 1.0, "in_the_dopant's_sphere": 0.28, "in_its_neighbours'": 0.19}, "undoped_gap_eV": 1.99, "gap_change_eV": 0.115, "conduction_edge": {"shift_eV": -0.001, "weight_kept_percent": 96, "on_the_dopant_percent": 2.1, "split_in_the_minority_spin_between": [{"shift_eV": -0.176, "weight_percent": 31}, {"shift_eV": 0.09, "weight_percent": 65}], "minority_spin_over_majority_eV": 0.011}, "valence_edge": {"shift_eV": -0.116, "weight_kept_percent": 87, "on_the_dopant_percent": 0.6, "split_in_the_majority_spin_between": [{"shift_eV": -0.121, "weight_percent": 87}, {"shift_eV": 1.652, "weight_percent": 8}], "minority_spin_over_majority_eV": 0.01}, "valence_band_at_the_level_that_one_hole_for_each_dopant_would_reach": {"slope_over_the_undoped_band's": 0.87, "at_each_pair_of_k_points": [0.87, 0.87, 0.87, 0.87], "with_only_the_seven_nearest_put_down_to_the_array": 0.88, "with_the_array's_own_slowing": 0.76, "weight_kept_percent": 81, "on_the_dopant_percent": 0.6, "mostly_in_its_shell": "p", "on_the_replaced_atom_when_undoped_percent": 1.1}, "scattering_potential_for_holes_eV_ang3": 25.0, "impurity_bands_in_the_gap": [{"spin": "majority", "mean_eV": 1.26, "range_eV": [1.09, 1.77], "filled_percent": 100, "on_the_dopant_percent": 32, "on_its_neighbours_percent": 26, "can_hold_electrons": 1}, {"spin": "minority", "mean_eV": 1.55, "range_eV": [1.4, 1.93], "filled_percent": 98, "on_the_dopant_percent": 31, "on_its_neighbours_percent": 26, "can_hold_electrons": 1}, {"spin": "majority", "mean_eV": 1.59, "range_eV": [1.42, 1.77], "filled_percent": 100, "on_the_dopant_percent": 31, "on_its_neighbours_percent": 24, "can_hold_electrons": 2}, {"spin": "minority", "mean_eV": 1.89, "range_eV": [1.73, 2.08], "filled_percent": 51, "on_the_dopant_percent": 31, "on_its_neighbours_percent": 25, "can_hold_electrons": 2}], "dopant's_own_levels": [{"shell": "p", "lies": "in the gap", "spin": "majority", "mean_eV": 1.47, "range_eV": [1.09, 1.77], "filled_percent": 100, "on_the_dopant_percent": 31}, {"shell": "p", "lies": "in the gap", "spin": "minority", "mean_eV": 1.78, "range_eV": [1.4, 2.08], "filled_percent": 67, "on_the_dopant_percent": 31}], "energies_looked_at_eV": [-1.2, 5.6]}, "LAK, a meta-GGA made for gaps and bonding": {"k_mesh": "6×6×6, through Γ", "spin": "It was started with a moment, and the array's moments are all parallel. An edge's level is the two spins' mean.", "outcome": "It gives no free carriers to the host's bands. The Fermi level lies in a partly filled band of the dopant's own making.", "moment_bohr_magnetons": {"cell": 1.0, "in_the_dopant's_sphere": 0.3, "in_its_neighbours'": 0.18}, "undoped_gap_eV": 2.134, "gap_change_eV": 0.097, "conduction_edge": {"shift_eV": -0.015, "weight_kept_percent": 96, "on_the_dopant_percent": 2.4, "split_in_the_minority_spin_between": [{"shift_eV": -0.196, "weight_percent": 31}, {"shift_eV": 0.077, "weight_percent": 65}], "minority_spin_over_majority_eV": 0.009}, "valence_edge": {"shift_eV": -0.112, "weight_kept_percent": 88, "on_the_dopant_percent": 0.6, "split_in_the_majority_spin_between": [{"shift_eV": -0.116, "weight_percent": 88}, {"shift_eV": 1.61, "weight_percent": 8}], "minority_spin_over_majority_eV": 0.009}, "valence_band_at_the_level_that_one_hole_for_each_dopant_would_reach": {"slope_over_the_undoped_band's": 0.86, "at_each_pair_of_k_points": [0.86, 0.86, 0.86, 0.86], "with_only_the_seven_nearest_put_down_to_the_array": 0.87, "with_the_array's_own_slowing": 0.75, "weight_kept_percent": 82, "on_the_dopant_percent": 0.6, "mostly_in_its_shell": "p", "on_the_replaced_atom_when_undoped_percent": 1.1}, "scattering_potential_for_holes_eV_ang3": 24.0, "impurity_bands_in_the_gap": [{"spin": "majority", "mean_eV": 1.25, "range_eV": [1.09, 1.72], "filled_percent": 100, "on_the_dopant_percent": 32, "on_its_neighbours_percent": 27, "can_hold_electrons": 1}, {"spin": "majority", "mean_eV": 1.56, "range_eV": [1.41, 1.72], "filled_percent": 100, "on_the_dopant_percent": 31, "on_its_neighbours_percent": 25, "can_hold_electrons": 2}, {"spin": "minority", "mean_eV": 1.58, "range_eV": [1.44, 2.05], "filled_percent": 97, "on_the_dopant_percent": 31, "on_its_neighbours_percent": 28, "can_hold_electrons": 1}, {"spin": "minority", "mean_eV": 1.9, "range_eV": [1.76, 2.07], "filled_percent": 52, "on_the_dopant_percent": 31, "on_its_neighbours_percent": 26, "can_hold_electrons": 2}], "dopant's_own_levels": [{"shell": "p", "lies": "in the gap", "spin": "majority", "mean_eV": 1.45, "range_eV": [1.09, 1.72], "filled_percent": 100, "on_the_dopant_percent": 32}, {"shell": "p", "lies": "in the gap", "spin": "minority", "mean_eV": 1.79, "range_eV": [1.44, 2.07], "filled_percent": 67, "on_the_dopant_percent": 31}], "energies_looked_at_eV": [-1.2, 5.7]}, "no_result": {"HSE06": "It wasn't run in this cell."}, "agreement": "The methods agree on the number of free carriers. At the undoped lattice the gap widens in r²SCAN, TASK and LAK."}, "run_times": ["PBEsol relaxation of a doped cell in VASP, 6 runs (64 atoms): 135 to 499 s each on 8 vCPUs (AMD EPYC).", "r²SCAN relaxation of a doped cell in VASP (64 atoms): 1,310 s on 16 vCPUs (AMD EPYC).", "r²SCAN relaxation of a doped cell in VASP, 2 runs (64 to 128 atoms): 1,869 to 2,197 s each on 32 vCPUs (AMD EPYC).", "r²SCAN stress of the doped cell in VASP (128 atoms): 4,984 s on 32 vCPUs (AMD EPYC).", "r²SCAN stress of the undoped cell in VASP (128 atoms): 2,043 s on 32 vCPUs (AMD EPYC).", "r²SCAN bands of the doped cell in VASP (128 atoms): 4,959 s on 32 vCPUs (AMD EPYC).", "r²SCAN bands of the undoped cell in VASP (128 atoms): 2,183 s on 32 vCPUs (AMD EPYC).", "TASK bands of the doped cell in VASP (128 atoms): 4,218 s on 32 vCPUs (AMD EPYC).", "TASK bands of the undoped cell in VASP (128 atoms): 1,496 s on 32 vCPUs (Intel Xeon).", "LAK bands of the doped cell in VASP (128 atoms): 2,540 s on 32 vCPUs (AMD EPYC).", "LAK bands of the undoped cell in VASP (128 atoms): 1,936 s on 32 vCPUs (AMD EPYC)."]}